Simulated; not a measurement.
{"formula": "NbTe3", "space_group": "P2_1/m", "property": "plasma frequency and Fermi velocity", "method": {"name": "r²SCAN+rVV10", "program": "The DFT code and BoltzTraP2 26.3.1", "known_error": "In our tests on 28 metals, its plasma frequencies missed the measured ones by 13% in the median and were mostly too high, most of all in the magnets Fe and FeSn, at 1.7 and 2.6 times the measured."}, "notes": ["BoltzTraP2 interpolated the bands from 1900 irreducible k-points. The sums over the Fermi surface are at 300 K, without spin–orbit coupling. The plasma frequency is Drude's, unscreened. All electrons are taken to have one mean free path λ, which isn't calculated. Correlations that make electrons heavier are left out."], "values": {"plasma_frequency_eV": 3.88, "rms_fermi_velocity_1e5_m_per_s": 6.65, "resistivity_times_mean_free_path_1e-16_ohm_m2": 24.5, "lowest_plasma_frequency_eV": 1.05, "highest_plasma_frequency_eV": 6.0, "resistivity_times_mean_free_path_along_best_axis_1e-16_ohm_m2": 12.1, "resistivity_times_mean_free_path_along_worst_axis_1e-16_ohm_m2": 205}, "structure": {"cell": {"a": 5.911, "b": 3.708, "c": 10.08, "beta": 97.9}, "sites": [["Nb", "2e", 0.2087, 0.25, 0.3311], ["Te", "2e", 0.072, 0.25, 0.8322], ["Te", "2e", 0.5876, 0.25, 0.8332], ["Te", "2e", 0.7392, 0.25, 0.4522]], "relaxed_in": "r²SCAN+rVV10", "starting_structure": "a calculated one from the Alexandria database"}, "ground_state": {"method": "r²SCAN+rVV10", "program": "dft", "energy_above_hull_meV_per_atom": 57, "magnetic_order": "none"}, "notes_on_the_results": {"notes": ["The plasma frequency is 6.00 eV along a, 2.83 along b and 1.05 normal to the ab plane, with a root mean square of 3.88. On their own k-mesh, these sums have 0.36 states per eV and atom at the Fermi level.", "The resistivity times λ is 12.1 × 10⁻¹⁶ Ω m² along a, 28.7 along b and 205 normal to the ab plane, with a harmonic mean of 24.5.", "The remaining notes are on the crystal's structure and ground state.", "Another structure of this formula, one built by analogy with a form of NbSe₃, in space group P2_1/m too but with its atoms arranged differently, lies 42 meV per atom below the crystal."]}, "run_times": {"this_property": ["r²SCAN+rVV10 single point with band energies, 7 runs (8 atoms, 210 k-points): from 11 s (bands at 104 k-points) to 42 s (bands at 1,900 k-points) on 16 vCPUs (AMD EPYC), summing to 2.2 min.", "BoltzTraP2, band interpolation and Boltzmann transport, 4 runs (8 atoms, 4 bands): from 4 s (104 irreducible k-points) to 21 s (1,900 irreducible k-points) on 4 vCPUs (AMD EPYC), summing to 37 s.", "Together these used 38 vCPU-minutes."]}}